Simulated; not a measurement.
{"formula": "CsAu3S2", "space_group": "P-3m1", "property": "Mössbauer parameters", "of": {"nucleus": "197Au"}, "method": {"name": "r²SCAN+rVV10", "program": "dft", "known_error": "Those of linear gold(I) were 11 to 38% too small, and those of square-planar gold(III) up to 1.9 mm/s off, most of all where the measured one is near zero."}, "notes": ["Spin–orbit coupling is left out, which can move the gradients at and beside Au. In our tests it moved some heavy elements' by next to nothing, and Bi's in Bi₂Se₃ by over half.", "The remaining notes are on the crystal's structure and ground state.", "The gap in r²SCAN+rVV10 is typically 20 to 30% too narrow, by our tests.", "With spin–orbit coupling a gap in r²SCAN+rVV10 is usually too narrow, so it needn't be nearer the real one than the gap without."], "caution": "The crystal's structure or ground state is in some doubt; see the notes after the results.", "values": {"sites": {"Au": {"isomer_shift_mm_per_s": null, "quadrupole_splitting_mm_per_s": -5.0, "Vzz_1e21_V_per_m2": -47.0, "asymmetry": 0.14, "Vzz_axis": "towards a neighbouring S"}}}, "structure": {"cell": {"a": 6.218, "c": 4.984}, "sites": [["Cs", "1a", 0, 0, 0], ["Au", "3f", 0.5, 0, 0.5], ["S", "2d", "1/3", "2/3", 0.2021]], "relaxed_in": "r²SCAN+rVV10", "starting_structure": "a measured one from the Crystallography Open Database"}, "ground_state": {"method": "r²SCAN+rVV10", "program": "dft", "energy_above_hull_meV_per_atom": 0, "magnetic_order": "none"}, "notes_on_the_results": {"notes": ["The parameters are for atoms at rest. Velocities are for the γ ray of 77.3 keV. The splitting has the sign of eQVzz, for the ground level's tabulated quadrupole moment Q of +547 mb (Stone, IAEA, INDC(NDS)-0833, 2021).", "At Au the isomer shift comes out as +2.07 mm/s.", "By Löwdin's projections in the DFT code, Au's d orbitals hold 9.67 electrons, and dxy + dx²−y² − (dxz + dyz)/2 − dz² is +0.23, with z along the axis of Vzz. These counts move charge from anions to cations, so they compare only between sites with like neighbours, and to about 0.03 electron. A positive imbalance makes Vzz more positive, but uneven p orbitals, which aren't counted, often outweigh it.", "The isomer shift is against a source in Pt, from the density at the nucleus by a straight line that is fitted to the measured shifts of 12 sites. It misses those by nearly a fifth of their range, so the shift isn't given as a value.", "The remaining notes are on the crystal's structure and ground state.", "Learned potentials relaxed some other structures of this formula and put them higher, and DFT didn't calculate them, so one may still be lower."]}, "run_times": {"this_property": ["r²SCAN+rVV10 single point with electric field gradients (6 atoms, 252 k-points): 15 s on 4 vCPUs (Intel Xeon).", "r²SCAN+rVV10 single point (6 atoms, 252 k-points): 11 s on 4 vCPUs (AMD EPYC).", "Together these used 1.7 vCPU-minutes."]}}